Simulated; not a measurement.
{"formula": "LaMg2AuGa", "space_group": "I4mm", "property": "surface energy and work function", "of": {"face": "(1 1 2)", "terminations": ["Au, with LaMg2 at 0.64 Å beneath it as cut", "Ga, with LaMg2 at 0.56 Å beneath it as cut"]}, "method": {"name": "r²SCAN on a slab", "program": "dft", "known_error": "In our r²SCAN tests, work functions were 0.2 eV too low on average and up to 0.7 (37 faces of 16 crystals), and five elements' mean surface energies within 21% of measurement; compounds' are untested."}, "notes": ["The surface stress is rough: in our test on one face of a metal, it went from 0.8 to 1.9 N/m with the mesh and the thickness.", "The cut breaks 9.6 La–Mg (3.60 to 3.76 Å), 4.8 La–Au (3.44 Å), 4.8 La–Ga (3.33 Å), 4.8 Mg–Au (2.74 Å), 4.8 Mg–Ga (2.80 Å) and 4.8 Mg–Mg (3.13 Å) bonds per nm², for the two new faces together.", "The slab's two sides differ, so its energy and stress are their means, and any pair of numbers is in the order of the terminations.", "The slab is bare and stoichiometric. A learned potential (PET-OMat) chose its cut and starting positions, from which r²SCAN relaxed it, with its middle held. A reconstruction may have been missed, and no other thickness was tried.", "The values leave out spin–orbit coupling."], "values": {"mean_surface_energy_J_per_m2": 0.94, "work_function_eV": [3.54, 3.88], "mean_tensile_surface_stress_averaged_over_directions_N_per_m": 0.2, "outer_atoms_move_out_from_slab_middle_A": [{"Au": -0.41}, {"Ga": -0.16}]}, "structure": {"cell": {"a": 4.424, "c": 11.771}, "sites": [["La", "2a", 0, 0, 0], ["Mg", "4b", 0, 0.5, 0.2414], ["Au", "2a", 0, 0, 0.3788], ["Ga", "2a", 0, 0, 0.5961]], "relaxed_in": "r²SCAN", "starting_structure": "a calculated one from the Open Quantum Materials Database", "slab": {"atoms": 30, "thickness_A": 16.6, "surface_cell": {"a": 6.26, "b": 6.67, "gamma": 90.0}}}, "ground_state": {"method": "r²SCAN", "program": "dft", "energy_above_hull_meV_per_atom": 35, "magnetic_order": "none"}, "run_times": {"this_property": ["The learned potential PET-OMat, first guess at the structure, which DFT may not use (5 atoms): 12 s on 4 vCPUs (AMD EPYC).", "The learned potential PET-OMat, screening and relaxations of candidate slabs, 3 runs (at most 112 atoms): from 25 s (1 face) to 2.6 min (12 faces) on 16 vCPUs, summing to 3.6 min.", "r²SCAN relaxation in a fixed cell, 5 runs (cell with vacuum): from 31 s (15 atoms, 81 k-points, 4 steps) to 1.9 min (30 atoms, 45 k-points, 4 steps) on 16 vCPUs, summing to 5.2 min.", "r²SCAN single point, 6 runs: from 18 s (15 atoms, 169 k-points, cell with vacuum) to 2.2 min (30 atoms, 91 k-points, cell with vacuum) on 16 vCPUs, summing to 7.0 min.", "r²SCAN single point, 3 runs (5 atoms): from 2.0 min (2,028 k-points) to 3.8 min (1,944 k-points) on 4 vCPUs (Intel Xeon), summing to 8.3 min.", "Together these used 4.8 vCPU-hours.", "These runs were for 5 cuts of its faces together."]}}